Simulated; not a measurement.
{"formula": "Mg5AuIn4", "space_group": "P4/mmm", "property": "Mössbauer parameters", "of": {"nucleus": "197Au"}, "method": {"name": "r²SCAN", "program": "dft", "known_error": "Those of linear gold(I) were 11 to 38% too small, and those of square-planar gold(III) up to 1.9 mm/s off, most of all where the measured one is near zero."}, "notes": ["Spin–orbit coupling is left out, which can move the gradients at and beside Au and In. In our tests it moved some heavy elements' by next to nothing, and Bi's in Bi₂Se₃ by over half.", "The line was fitted to shifts from −1.47 to +2.45 mm/s, so one outside that range may be further off."], "caution": "The crystal's structure or ground state is in some doubt; see the notes after the results.", "values": {"sites": {"Au": {"isomer_shift_mm_per_s": null, "quadrupole_splitting_mm_per_s": 0.7, "Vzz_1e21_V_per_m2": 6.58, "asymmetry": 0, "Vzz_axis": "along c"}}}, "structure": {"cell": {"a": 3.224, "c": 20.913}, "sites": [["Mg", "1a", 0, 0, 0], ["Mg", "2g", 0, 0, 0.2096], ["Mg", "2g", 0, 0, 0.4214], ["Au", "1d", 0.5, 0.5, 0.5], ["In", "2h", 0.5, 0.5, 0.1049], ["In", "2h", 0.5, 0.5, 0.3137]], "relaxed_in": "r²SCAN", "starting_structure": "a calculated one from the Alexandria database"}, "ground_state": {"method": "r²SCAN", "program": "dft", "energy_above_hull_meV_per_atom": 11, "magnetic_order": "none"}, "notes_on_the_results": {"notes": ["The parameters are for atoms at rest. Velocities are for the γ ray of 77.3 keV. The splitting has the sign of eQVzz, for the ground level's tabulated quadrupole moment Q of +547 mb (Stone, IAEA, INDC(NDS)-0833, 2021).", "At Au the isomer shift comes out as +4.88 mm/s.", "By Löwdin's projections in the DFT code, Au's d orbitals hold 9.82 electrons, and dxy + dx²−y² − (dxz + dyz)/2 − dz² is 0.00, with z along the axis of Vzz. These counts move charge from anions to cations, so they compare only between sites with like neighbours, and to about 0.03 electron. A positive imbalance makes Vzz more positive, but uneven p orbitals, which aren't counted, often outweigh it.", "The isomer shift is against a source in Pt, from the density at the nucleus by a straight line that is fitted to the measured shifts of 12 sites. It misses those by nearly a fifth of their range, so the shift isn't given as a value.", "The remaining notes are on the crystal's structure and ground state.", "The crystal's relaxation moved far from the starting structure."]}, "run_times": {"this_property": ["r²SCAN single point with electric field gradients (10 atoms, 1,944 k-points): 54 s on 4 vCPUs (Intel Xeon).", "r²SCAN single point with electric field gradients on a coarser k-mesh as a check (10 atoms, 900 k-points): 29 s on 4 vCPUs (Intel Xeon).", "r²SCAN single point (10 atoms, 484 k-points): 25 s on 4 vCPUs (AMD EPYC).", "Together these used 7.2 vCPU-minutes."]}}